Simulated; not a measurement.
{"formula": "C15H13IN2OS", "space_group": "P-1", "property": "relaxed structure and formation energy", "method": {"name": "r²SCAN+rVV10", "program": "dft", "known_error": "On molecular and organic crystals with hydrogen in our tests, none with a Hubbard U, it put 14 formation energies 0.1 eV per atom below their measured enthalpies, and made volumes 5% too small, on average. Its competing phases and elements may have used any of our builds. Put on one zero, their energies agreed within 0.13 meV per atom in nine of ten, but about one magnetic run in fifty ended in another state."}, "notes": ["The values with spin–orbit coupling rest on a further run, with no atom moved. All the others leave it out.", "The hull is built from a list of measured and predicted phases of these elements, in the same method. Most of those were relaxed by a learned potential and then loosely by DFT, which in a few left the potential's cell as it was.", "The formation energy leaves out zero-point energy, which matters with so much hydrogen, and in our tests those of compounds rich in N–H bonds lay 0.06 to 0.19 eV per atom below their measured enthalpies.", "The cohesive energy is relative to free atoms, and not to free molecules.", "An organic compound can lie far above the hull and still keep, since its bonds change only over high barriers.", "The groups are judged by their atoms' distances, and leave out bonds to metals.", "A label such as C1 counts that element's sites, in the structure's order.", "The formation energy is relative to graphite, H₂ molecules, O₂ molecules, N₂ molecules, orthorhombic S₈ and solid I₂.", "Our list of phases has no other structure of this formula, so none was compared.", "In a crystal of molecules, the gap in r²SCAN+rVV10 was typically 35 to 45% narrower than by G₀W₀ in our tests."], "structure": {"cell": {"a": 6.394, "b": 9.874, "c": 11.503, "alpha": 79.1, "beta": 89.07, "gamma": 90.51}, "sites": [["C", "2i", 0.0139, 0.1232, 0.3306], ["C", "2i", 0.0177, 0.6183, 0.8102], ["C", "2i", 0.036, 0.7822, 0.2086], ["C", "2i", 0.0518, 0.6493, 0.4079], ["C", "2i", 0.1392, 0.2988, 0.5641], ["C", "2i", 0.1375, 0.6862, 0.2935], ["C", "2i", 0.1519, 0.2999, 0.1743], ["C", "2i", 0.1549, 0.1672, 0.7606], ["C", "2i", 0.1676, 0.1701, 0.2454], ["C", "2i", 0.1594, 0.7974, 0.6529], ["C", "2i", 0.1733, 0.6653, 0.7246], ["C", "2i", 0.2468, 0.2079, 0.649], ["C", "2i", 0.3246, 0.8578, 0.5637], ["C", "2i", 0.3501, 0.574, 0.7085], ["C", "2i", 0.4136, 0.5973, 0.1731], ["H", "2i", 0.0242, 0.0203, 0.3836], ["H", "2i", 0.0267, 0.5157, 0.8641], ["H", "2i", 0.1039, 0.8156, 0.1214], ["H", "2i", 0.1376, 0.5804, 0.4745], ["H", "2i", 0.2066, 0.3298, 0.4759], ["H", "2i", 0.27, 0.3365, 0.1066], ["H", "2i", 0.2979, 0.1043, 0.2329], ["H", "2i", 0.3079, 0.9694, 0.5414], ["H", "2i", 0.3099, 0.8167, 0.4824], ["H", "2i", 0.3658, 0.5152, 0.8897], ["H", "2i", 0.3975, 0.1686, 0.6283], ["H", "2i", 0.3908, 0.5634, 0.3481], ["H", "2i", 0.4821, 0.8341, 0.596], ["O", "2i", 0.4305, 0.5708, 0.611], ["N", "2i", 0.3256, 0.6212, 0.2739], ["N", "2i", 0.4178, 0.4916, 0.8116], ["S", "2i", 0.3388, 0.6606, 0.035], ["I", "2i", 0.3043, 0.0203, 0.8867]], "relaxed_in": "r²SCAN+rVV10", "before_relaxation": {"source": "a measured one from the Crystallography Open Database", "space_group": "P-1", "cell": {"a": 6.525, "b": 10.249, "c": 11.589, "alpha": 78.09, "beta": 87.92, "gamma": 88.07}, "sites": [["C", "2i", 0.0064, 0.1312, 0.3186], ["C", "2i", 0.0198, 0.6137, 0.8117], ["C", "2i", 0.0345, 0.7804, 0.2082], ["C", "2i", 0.0538, 0.6526, 0.406], ["C", "2i", 0.1331, 0.2939, 0.5656], ["C", "2i", 0.1356, 0.6872, 0.2924], ["C", "2i", 0.1453, 0.3052, 0.1719], ["C", "2i", 0.1528, 0.1677, 0.7607], ["C", "2i", 0.1583, 0.1775, 0.237], ["C", "2i", 0.163, 0.7894, 0.6619], ["C", "2i", 0.1741, 0.66, 0.7288], ["C", "2i", 0.2393, 0.2054, 0.6494], ["C", "2i", 0.3266, 0.8485, 0.5741], ["C", "2i", 0.3491, 0.5681, 0.7114], ["C", "2i", 0.4086, 0.5979, 0.1716], ["H", "2i", 0.0171, 0.0443, 0.3621], ["H", "2i", 0.0287, 0.5273, 0.8562], ["H", "2i", 0.0914, 0.8075, 0.1327], ["H", "2i", 0.1252, 0.5933, 0.4633], ["H", "2i", 0.1878, 0.3179, 0.4893], ["H", "2i", 0.2484, 0.3368, 0.1167], ["H", "2i", 0.2702, 0.1223, 0.2259], ["H", "2i", 0.3081, 0.9437, 0.5553], ["H", "2i", 0.3173, 0.8137, 0.5037], ["H", "2i", 0.3579, 0.4997, 0.8775], ["H", "2i", 0.3676, 0.1715, 0.631], ["H", "2i", 0.3927, 0.591, 0.3338], ["H", "2i", 0.459, 0.8257, 0.6072], ["O", "2i", 0.4214, 0.5609, 0.6143], ["N", "2i", 0.323, 0.621, 0.2719], ["N", "2i", 0.4238, 0.4914, 0.8137], ["S", "2i", 0.3355, 0.6606, 0.0352], ["I", "2i", 0.305, 0.0256, 0.886]]}}, "values": {"formation_energy_eV_per_atom": -0.066, "energy_above_hull_meV_per_atom": 216, "cohesive_energy_eV_per_atom": 5.0, "band_gap_eV": 2.37, "gap_is_direct": false, "least_direct_gap_eV": 2.43, "density_g_per_cm3": 1.85, "volume_Å3_per_atom": 10.8, "magnetic_order": "none", "formation_energy_with_spin_orbit_eV_per_atom": -0.065, "band_gap_with_spin_orbit_eV": 2.35, "least_direct_gap_with_spin_orbit_eV": 2.41, "covalent_groups_of_non_metals_per_formula_unit": {"C15H13IN2OS": 1}, "dimensions_of_bonding": 0, "is_polar": false, "nearest_neighbours_Å": {"H–N": 1.02, "C–H": 1.08, "C–O": 1.23, "C–N": 1.34, "C–C": 1.38, "C–S": 1.67, "C–I": 2.1}, "neighbours": {"C1, C2, C3, C4, C5, C7, C9 and C12": "1 H at 1.08 to 1.09 Å and 2 C at 1.38 to 1.40 Å (C–C–C 118 to 122°)", "C6": "2 C at 1.40 Å and 1 N at 1.40 Å", "C8": "2 C at 1.39 Å (122° apart) and 1 I at 2.10 Å", "C10 and C11": "3 C at 1.39 to 1.50 Å", "C13": "3 H at 1.09 Å and 1 C at 1.50 Å", "C14": "1 O at 1.23 Å, 1 N at 1.38 Å and 1 C at 1.48 Å", "C15": "2 N at 1.34 and 1.39 Å (115° apart) and 1 S at 1.67 Å", "H1, H2, H3, H4, H5, H6, H7, H8, H9, H11 and H13": "1 C at 1.08 to 1.09 Å", "H10": "1 N at 1.02 Å, facing 1 S at 2.41 Å (N–H···S 154°)", "H12": "1 N at 1.03 Å, facing 1 O at 1.76 Å (N–H···O 141°)", "O": "1 C at 1.23 Å", "N1 and N2": "1 H at 1.02 to 1.03 Å and 2 C at 1.34 to 1.40 Å (C–N–C 129 to 130°)", "S": "1 C at 1.67 Å", "I": "1 C at 2.10 Å"}, "lowest_mixture_of_other_formulas": [{"formula": "C", "share_of_atoms": 0.432}, {"formula": "NH4I", "space_group": "P4/nmm", "share_of_atoms": 0.182, "formation_energy_eV_per_atom": -0.499, "structure_is_from": "the Materials Project"}, {"formula": "(NH4)2S", "space_group": "Fm-3m", "share_of_atoms": 0.125, "formation_energy_eV_per_atom": -0.377, "structure_is_from": "OQMD"}, {"formula": "CH4", "space_group": "I-43m", "share_of_atoms": 0.114, "formation_energy_eV_per_atom": -0.258, "structure_is_from": "the Materials Project"}, {"formula": "H2O", "space_group": "R-3", "share_of_atoms": 0.091, "formation_energy_eV_per_atom": -1.067, "structure_is_from": "the Materials Project"}, {"formula": "(NH4)2S5", "space_group": "P2_1/c", "share_of_atoms": 0.057, "formation_energy_eV_per_atom": -0.3, "structure_is_from": "the Materials Project"}], "energy_above_that_mixture_meV_per_atom": 216}, "measured": ["Measured at 298 K: a = 6.525 Å, b = 10.249 Å, c = 11.589 Å, α = 78.09°, β = 87.92° and γ = 88.07° (Yusof et al., Acta Crystallographica E, 2007; COD 2216265). The relaxed volume is 5.9% smaller. In the measured cell, the relaxed fractional coordinates put every atom but H within 0.16 Å of its measured place, and every H within 0.32 Å. A measured place of H is often rough, above all where it was found with X-rays, which hardly see H and put it too near the atom that it is bonded to."], "notes_on_the_results": {"notes": ["DFT reaches this structure both by itself and after a learned potential has taken the relaxation's first steps. No distortion of lower symmetry was looked for, except any that an order of spins or orbitals brings, so the crystal may be unstable against one.", "Its volume ends 6% smaller than in the measured structure from which it began. The calculation leaves out thermal and zero-point expansion.", "The strongest bonds, judged by their lengths, form separate C₁₅H₁₃ON₂SI groups, and the shortest contact between those is H–H at 2.23 Å. Between atoms other than H it is O–O at 3.25 Å.", "No moments survive from a start with parallel spins.", "The band gap is indirect, from Γ to the zone-boundary point k = (0.5, 0.5, 0.5). The least direct gap lies at the zone-boundary point k = (0.5, 0, 0.5). Here k is in the reciprocal axes of the conventional cell."]}, "run_times": {"relaxation_and_ground_state": ["The learned potential PET-MAD, first guess at the structure, which DFT may not use (66 atoms): 31 s on 4 vCPUs (Intel Xeon).", "r²SCAN+rVV10 single point, 3 runs (66 atoms, 12 k-points): from 8 s to 19 s (spin-polarised) on 16 vCPUs (AMD EPYC), summing to 45 s.", "r²SCAN+rVV10 relaxation, 5 runs (66 atoms): from 10 s (12 k-points, 3 steps) to 48 s (12 k-points, 13 steps) on 16 vCPUs, summing to 2.4 min.", "r²SCAN+rVV10 single point with band energies, 2 runs (66 atoms, 18 k-points): 12 s (bands at 36 k-points) and 35 s (bands at 95 k-points) on 16 vCPUs (AMD EPYC).", "r²SCAN+rVV10+SOC single point with band energies (66 atoms, 12 k-points, bands at 14 k-points): 55 s on 16 vCPUs (Intel Xeon).", "Together these used 79 vCPU-minutes."]}}